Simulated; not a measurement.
{"formula": "Ca2Rh5GaGe2", "space_group": "P4/mbm", "property": "plasma frequency and Fermi velocity", "method": {"name": "r²SCAN", "program": "The DFT code and BoltzTraP2 26.3.1", "known_error": "In our tests on 28 metals, its plasma frequencies missed the measured ones by 13% in the median and were mostly too high, most of all in the magnets Fe and FeSn, at 1.7 and 2.6 times the measured."}, "notes": ["BoltzTraP2 interpolated the bands from 189 irreducible k-points. The sums over the Fermi surface are at 300 K, without spin–orbit coupling. The plasma frequency is Drude's, unscreened. All electrons are taken to have one mean free path λ, which isn't calculated. Correlations that make electrons heavier are left out."], "values": {"plasma_frequency_eV": 2.77, "rms_fermi_velocity_1e5_m_per_s": 3.7, "resistivity_times_mean_free_path_1e-16_ohm_m2": 27.5, "lowest_plasma_frequency_eV": 2.11, "highest_plasma_frequency_eV": 3.75, "resistivity_times_mean_free_path_along_best_axis_1e-16_ohm_m2": 14.1, "resistivity_times_mean_free_path_along_worst_axis_1e-16_ohm_m2": 52.6}, "structure": {"cell": {"a": 9.935, "c": 3.316}, "sites": [["Ca", "4g", 0.1717, 0.6717, 0], ["Rh", "2c", 0, 0.5, 0.5], ["Rh", "8j", 0.0664, 0.2015, 0.5], ["Ga", "2a", 0, 0, 0], ["Ge", "4g", 0.3715, 0.8715, 0]], "relaxed_in": "r²SCAN", "starting_structure": "a calculated one from the Alexandria database"}, "ground_state": {"method": "r²SCAN", "program": "dft", "energy_above_hull_meV_per_atom": 49, "magnetic_order": "none"}, "notes_on_the_results": {"notes": ["The plasma frequency is 2.11 eV in the ab plane and 3.75 along c, with a root mean square of 2.77. On their own k-mesh, these sums have 0.35 states per eV and atom at the Fermi level.", "The resistivity times λ is 52.6 × 10⁻¹⁶ Ω m² in the ab plane and 14.1 along c, with a harmonic mean of 27.5."]}, "run_times": {"this_property": ["r²SCAN single point with band energies, 5 runs (20 atoms, 144 k-points): from 15 s (bands at 36 k-points) to 2.0 min (bands at 320 k-points) on 16 vCPUs, summing to 5.0 min.", "BoltzTraP2, band interpolation and Boltzmann transport, 3 runs (20 atoms): from 3 s (9 bands, 36 irreducible k-points) to 3 s (9 bands, 189 irreducible k-points) on 4 vCPUs (Intel Xeon), summing to 9 s.", "Together these used 81 vCPU-minutes."]}}